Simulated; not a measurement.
{"material": "Mo(110) on TaN(11−20) (ε-TaN structure)", "family": "metal films on conducting carbides and nitrides", "design": {"metal": "Mo(110)", "substrate": "epsilon-TaN(11-20)"}, "interface": "Mo(110) on TaN(11−20) (ε-TaN structure)", "metal_structure": "bcc", "model": "A clean film on a clean face, at 0 K. It is strained to a common cell with at least six of its atoms to a layer, and never to a smaller one or a multiple of that, even where the two lattices match, so it usually meets the face at many different sites. The work of adhesion is the work to part them, or twice the metal's surface energy if that is less. The contact angle follows from it by the Young–Dupré equation.", "method": "r²SCAN+rVV10 with PAW at 450 eV, in the DFT code. The learned potential PET-MAD searched for the face's reconstruction and the film's placing, and DFT relaxed the lowest that it found, with the ceramic's lower half held and the film's outer layers rigid. There is no dipole correction. Each material's crystal and surface energy, and an insulator's band edges, were calculated once beforehand, and aren't among this design's timed runs.", "check_against_measurements": {"summary": "The work of adhesion was compared with published wetting, mostly read at second hand (Samsonov 1980, Xiao 1996, Nicholas 1998, Frage 2002, and others). Nearly all is of liquid drops, whose works were divided by 0.78, the median ratio of the liquids' measured tensions to the calculated surface energies. Only six pairs on these crystals were scored, too few for a verdict. Changes between Ag, Cu, Co and Ni on TiN were 0.89 J/m² off, against 1.68 for predicting none. The one change of substrate was 2.7 J/m² off, against a single doubtful angle for Co on ZrN, so the least change is supported only for a change of metal. On TiN and TiC, Ag, Cu, Co and Sn came out 0.5 to 1.2 J/m² too high. Pairs that reacted in the laboratory or were disputed were left out, though some are allowed here, such as Co on TiC. The angle was not scored, and the height is unchecked. Those six are all on the rock salt structure. Two that were found later, Cu on Mo₂C and Ag on Ti₂SnC, were missed by 0.1 and 0.2 J/m². The second was calculated to wet fully, so its value is just twice silver's surface energy. The other structures are unchecked, as are films of Sb, Bi and compounds.", "properties": {"work of adhesion": {"bar": "missed, with an error in a change of 1.30 J/m² where at most 0.45 was allowed, on 4 independent changes where 8 were needed", "least_change_taken_as_resolved": "1.5 J/m²"}}}, "known_limit": "The work to part is the strained film's, while the metal's surface energy is the unstrained one. The contact angle, the cap on the work of adhesion and any interface energy therefore mix the two, and may be biased where the strain changes the film's area by over 5%, as it does in this cell. The size of that bias wasn't calculated.", "work_of_adhesion_J_per_m2": 3.65, "work_to_part_J_per_m2": 3.65, "work_to_part_before_sides_relax_J_per_m2": 4.1, "work_to_part_by_PET_MAD_J_per_m2": 3.12, "contact_angle_degrees": 85, "metal_surface_energy_J_per_m2": 3.37, "ceramic_surface_energy_mean_of_both_faces_J_per_m2": 2.79, "first_layer_above_highest_ceramic_atom_angstrom": 1.84, "first_layer_to_nearest_ceramic_atom": {"Mo–Ta": {"least_angstrom": 2.86, "mean_angstrom": 2.98}, "Mo–N": {"least_angstrom": 2.0, "mean_angstrom": 2.27}}, "in_the_top_angstrom_of_a_cell_of_the_bare_face": "3 N and 3 Ta", "area_angstrom2": 78.3, "film_principal_strains": [-0.0201, -0.047], "angle_as_laid_between_film_shortest_in_plane_bond_and_face_shortest_repeat_degrees": 34.5, "k_mesh": [3, 3, 1], "crystals": ["TaN is indexed in P-62m, with a = 5.189 Å, c = 2.904 Å, as DFT relaxed it. It started from the Crystallography Open Database's entry 2106407, which PET-MAD relaxed first."], "structure_relaxed_by_PET_MAD": {"cell_angstrom": [[0.0, 8.713, 0.0], [-8.988, 0.0, 0.0], [0.0, 0.0, 28.901]], "elements": ["Ta", "Ta", "Ta", "Ta", "Ta", "Ta", "Ta", "Ta", "Ta", "N", "N", "N", "N", "N", "N", "N", "N", "N", "Ta", "Ta", "Ta", "Ta", "Ta", "Ta", "Ta", "Ta", "Ta", "N", "N", "N", "N", "N", "N", "N", "N", "N", "Ta", "Ta", "Ta", "Ta", "Ta", "Ta", "Ta", "Ta", "Ta", "N", "N", "N", "N", "N", "N", "N", "N", "N", "Ta", "Ta", "Ta", "Ta", "Ta", "Ta", "Ta", "Ta", "Ta", "N", "N", "N", "N", "N", "N", "N", "N", "N", "Mo", "Mo", "Mo", "Mo", "Mo", "Mo", "Mo", "Mo", "Mo", "Mo", "Mo", "Mo", "Mo", "Mo", "Mo", "Mo", "Mo", "Mo", "Mo", "Mo", "Mo", "Mo", "Mo", "Mo", "Mo", "Mo", "Mo", "Mo", "Mo", "Mo", "Mo", "Mo", "Mo", "Mo", "Mo", "Mo", "Mo", "Mo", "Mo", "Mo", "Mo", "Mo", "Mo", "Mo", "Mo", "Mo", "Mo", "Mo"], "positions_angstrom": [[-2.825, 1.452, 6.363], [-2.825, 4.356, 6.363], [-2.825, 7.26, 6.363], [-0.002, 0.0, 6.491], [-0.002, 2.905, 6.491], [-0.002, 5.809, 6.491], [-6.167, 1.452, 6.363], [-6.167, 4.356, 6.363], [-6.167, 7.26, 6.363], [-4.496, 8.713, 6.464], [-4.496, 2.904, 6.464], [-4.496, 5.808, 6.464], [-7.264, 8.712, 5.5], [-7.264, 2.904, 5.5], [-7.264, 5.808, 5.5], [-1.728, 0.0, 5.5], [-1.728, 2.904, 5.5], [-1.728, 5.809, 5.5], [-7.449, 1.452, 8.846], [-7.449, 4.356, 8.846], [-7.449, 7.26, 8.846], [-4.494, 8.713, 8.682], [-4.494, 2.904, 8.682], [-4.494, 5.808, 8.682], [-1.54, 1.452, 8.845], [-1.54, 4.356, 8.845], [-1.54, 7.26, 8.845], [-0.0, 8.712, 9.249], [-0.0, 2.904, 9.249], [-0.0, 5.808, 9.249], [-2.729, 0.0, 9.819], [-2.729, 2.904, 9.819], [-2.729, 5.808, 9.819], [-6.259, 0.0, 9.819], [-6.259, 2.904, 9.819], [-6.259, 5.808, 9.819], [-2.997, 1.445, 11.389], [-2.997, 4.365, 11.389], [-2.989, 7.262, 11.419], [-0.004, -0.007, 11.343], [-0.013, 2.904, 11.314], [-0.004, 5.815, 11.342], [-6.005, 1.446, 11.388], [-6.005, 4.365, 11.388], [-6.003, 7.262, 11.419], [-4.493, -0.008, 12.26], [-4.504, 2.903, 12.169], [-4.493, 5.815, 12.261], [-7.27, -0.017, 12.397], [-7.271, 2.904, 12.306], [-7.271, 5.826, 12.397], [-1.719, -0.017, 12.399], [-1.742, 2.903, 12.313], [-1.719, 5.824, 12.399], [-7.487, 1.467, 13.914], [-7.487, 4.345, 13.914], [-7.458, 7.263, 13.993], [-4.508, 1.462, 13.948], [-4.509, 4.349, 13.947], [-4.489, 7.262, 14.018], [-1.531, 1.466, 13.918], [-1.531, 4.345, 13.918], [-1.527, 7.262, 13.994], [0.026, -0.005, 14.783], [-0.034, 2.906, 14.445], [0.024, 5.813, 14.783], [-2.991, -0.004, 14.833], [-3.056, 2.906, 14.506], [-2.994, 5.812, 14.834], [-5.943, -0.003, 14.824], [-6.001, 2.905, 14.506], [-5.946, 5.812, 14.825], [-4.691, 5.093, 16.653], [-4.697, 9.436, 16.653], [-6.111, 7.265, 16.58], [-7.693, 5.09, 16.638], [-6.135, 11.622, 16.534], [-7.698, 9.439, 16.638], [-9.104, 7.265, 16.573], [-10.681, 5.084, 16.647], [-9.13, 11.623, 16.505], [-10.687, 9.445, 16.647], [-3.106, 7.265, 16.585], [-3.142, 11.623, 16.538], [-3.106, 5.076, 18.89], [-3.106, 9.451, 18.888], [-4.606, 7.262, 18.878], [-6.107, 5.076, 18.887], [-4.623, 11.62, 18.883], [-6.107, 9.451, 18.885], [-7.604, 7.263, 18.865], [-9.099, 5.075, 18.881], [-7.622, 11.62, 18.874], [-9.1, 9.452, 18.879], [-10.595, 7.263, 18.867], [-10.611, 11.62, 18.875], [-4.62, 5.084, 21.178], [-4.62, 9.441, 21.178], [-6.118, 7.263, 21.178], [-7.616, 5.084, 21.178], [-6.118, 11.619, 21.178], [-7.616, 9.441, 21.178], [-9.114, 7.263, 21.178], [-10.612, 5.084, 21.178], [-9.114, 11.619, 21.178], [-10.612, 9.441, 21.178], [-3.122, 7.263, 21.178], [-3.122, 11.619, 21.178], [-3.122, 5.084, 23.401], [-3.122, 9.441, 23.401], [-4.62, 7.263, 23.401], [-6.118, 5.084, 23.401], [-4.62, 11.619, 23.401], [-6.118, 9.441, 23.401], [-7.616, 7.263, 23.401], [-9.114, 5.084, 23.401], [-7.616, 11.619, 23.401], [-9.114, 9.441, 23.401], [-10.612, 7.263, 23.401], [-10.612, 11.619, 23.401]]}, "structure_relaxed_by_DFT": {"cell_angstrom": [[0.0, 8.713, 0.0], [-8.988, 0.0, 0.0], [0.0, 0.0, 28.901]], "elements": ["Ta", "Ta", "Ta", "Ta", "Ta", "Ta", "Ta", "Ta", "Ta", "N", "N", "N", "N", "N", "N", "N", "N", "N", "Ta", "Ta", "Ta", "Ta", "Ta", "Ta", "Ta", "Ta", "Ta", "N", "N", "N", "N", "N", "N", "N", "N", "N", "Ta", "Ta", "Ta", "Ta", "Ta", "Ta", "Ta", "Ta", "Ta", "N", "N", "N", "N", "N", "N", "N", "N", "N", "Ta", "Ta", "Ta", "Ta", "Ta", "Ta", "Ta", "Ta", "Ta", "N", "N", "N", "N", "N", "N", "N", "N", "N", "Mo", "Mo", "Mo", "Mo", "Mo", "Mo", "Mo", "Mo", "Mo", "Mo", "Mo", "Mo", "Mo", "Mo", "Mo", "Mo", "Mo", "Mo", "Mo", "Mo", "Mo", "Mo", "Mo", "Mo", "Mo", "Mo", "Mo", "Mo", "Mo", "Mo", "Mo", "Mo", "Mo", "Mo", "Mo", "Mo", "Mo", "Mo", "Mo", "Mo", "Mo", "Mo", "Mo", "Mo", "Mo", "Mo", "Mo", "Mo"], "positions_angstrom": [[-2.825, 1.452, 6.363], [-2.825, 4.356, 6.363], [-2.825, 7.26, 6.363], [-0.002, 0.0, 6.491], [-0.002, 2.905, 6.491], [-0.002, 5.809, 6.491], [-6.167, 1.452, 6.363], [-6.167, 4.356, 6.363], [-6.167, 7.26, 6.363], [-4.496, 8.713, 6.464], [-4.496, 2.904, 6.464], [-4.496, 5.808, 6.464], [-7.264, 8.712, 5.5], [-7.264, 2.904, 5.5], [-7.264, 5.808, 5.5], [-1.728, 0.0, 5.5], [-1.728, 2.904, 5.5], [-1.728, 5.809, 5.5], [-7.449, 1.452, 8.846], [-7.449, 4.356, 8.846], [-7.449, 7.26, 8.846], [-4.494, 8.713, 8.682], [-4.494, 2.904, 8.682], [-4.494, 5.808, 8.682], [-1.54, 1.452, 8.845], [-1.54, 4.356, 8.845], [-1.54, 7.26, 8.845], [-0.0, 8.712, 9.249], [-0.0, 2.904, 9.249], [-0.0, 5.808, 9.249], [-2.729, 0.0, 9.819], [-2.729, 2.904, 9.819], [-2.729, 5.808, 9.819], [-6.259, 0.0, 9.819], [-6.259, 2.904, 9.819], [-6.259, 5.808, 9.819], [-2.991, 1.448, 11.392], [-2.991, 4.361, 11.392], [-2.982, 7.261, 11.415], [0.016, -0.007, 11.331], [0.005, 2.904, 11.307], [0.016, 5.815, 11.331], [-5.98, 1.448, 11.391], [-5.98, 4.36, 11.391], [-5.978, 7.26, 11.412], [-4.476, -0.009, 12.236], [-4.491, 2.904, 12.173], [-4.476, 5.818, 12.236], [-7.232, -0.011, 12.373], [-7.246, 2.904, 12.308], [-7.232, 5.82, 12.373], [-1.718, -0.01, 12.369], [-1.734, 2.904, 12.314], [-1.718, 5.819, 12.37], [-7.464, 1.46, 13.905], [-7.464, 4.348, 13.905], [-7.428, 7.26, 13.966], [-4.488, 1.461, 13.936], [-4.488, 4.347, 13.936], [-4.464, 7.261, 13.994], [-1.512, 1.46, 13.909], [-1.512, 4.348, 13.909], [-1.498, 7.26, 13.96], [0.068, -0.024, 14.694], [-0.024, 2.904, 14.451], [0.068, 5.833, 14.694], [-2.936, -0.01, 14.775], [-3.035, 2.904, 14.519], [-2.937, 5.818, 14.775], [-5.924, -0.011, 14.768], [-6.003, 2.904, 14.52], [-5.924, 5.819, 14.768], [-4.787, 5.082, 16.686], [-4.787, 9.44, 16.687], [-6.133, 7.261, 16.57], [-7.794, 5.074, 16.683], [-6.205, 11.617, 16.512], [-7.794, 9.447, 16.683], [-9.124, 7.261, 16.546], [-10.784, 5.073, 16.693], [-9.2, 11.616, 16.493], [-10.784, 9.448, 16.694], [-3.132, 7.261, 16.579], [-3.212, 11.617, 16.518], [-3.191, 5.079, 18.896], [-3.191, 9.443, 18.896], [-4.691, 7.261, 18.879], [-6.189, 5.08, 18.888], [-4.704, 11.617, 18.887], [-6.189, 9.442, 18.888], [-7.688, 7.261, 18.87], [-9.183, 5.081, 18.888], [-7.701, 11.617, 18.887], [-9.183, 9.441, 18.888], [-10.68, 7.261, 18.877], [-10.692, 11.617, 18.887], [-4.687, 5.082, 21.172], [-4.687, 9.439, 21.172], [-6.185, 7.261, 21.172], [-7.683, 5.082, 21.172], [-6.185, 11.617, 21.172], [-7.683, 9.439, 21.172], [-9.181, 7.261, 21.172], [-10.678, 5.082, 21.172], [-9.181, 11.617, 21.172], [-10.678, 9.439, 21.172], [-3.189, 7.261, 21.172], [-3.189, 11.617, 21.172], [-3.189, 5.082, 23.394], [-3.189, 9.439, 23.394], [-4.687, 7.261, 23.394], [-6.185, 5.082, 23.394], [-4.687, 11.617, 23.394], [-6.185, 9.439, 23.394], [-7.683, 7.261, 23.394], [-9.181, 5.082, 23.394], [-7.683, 11.617, 23.394], [-9.181, 9.439, 23.394], [-10.678, 7.261, 23.394], [-10.678, 11.617, 23.394]]}, "run_times": ["search of a film's placings with PET-MAD (120 atoms): 52 s on 16 vCPUs (AMD EPYC).", "r²SCAN+rVV10 relaxation of a slab, 5 runs (48 to 120 atoms): 53 to 281 s each on 16 vCPUs (AMD EPYC, Intel Xeon)."]}